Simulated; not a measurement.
{"formula": "LaPt2", "space_group": "Fd-3m", "property": "relaxed structure and ground state", "method": {"name": "PBE", "program": "VASP 6.6.1", "in_general": "The crystal is relaxed with density functional theory in VASP, a plane-wave PAW code, using PBE, a GGA functional, with spin. DFT starts from a learned potential's guess (PET-MAD or PET-OMat) where that lies near the starting structure, and from the starting structure too where the guess goes far. A few collinear magnetic orders are tried wherever a moment survives, and the relaxation keeps the starting symmetry unless such an order lowers it. All this is at 0 K, for perfectly ordered crystals, without zero-point energy, spin–orbit coupling, a Hubbard U or long-range dispersion forces. VASP gives the energies, forces and stresses, and our own optimiser moves the atoms and the cell, with the stress corrected for the finite cutoff."}, "values": {"volume_Å3_per_atom": 20.25, "density_g_per_cm3": 14.46, "formation_energy_eV_per_atom": -1.073, "band_gap_eV": 0.0, "magnetic_order": "none"}, "structure": {"origin_choice": 2, "cell": {"a": 7.863}, "sites": [["La", "8a", 0.125, 0.125, 0.125], ["Pt", "16d", 0.5, 0.5, 0.5]], "relaxed_in": "PBE", "starting_structure": "a measured one from the Crystallography Open Database", "before_relaxation": {"space_group": "Fd-3m", "origin_choice": 2, "cell": {"a": 7.781}, "sites": [["La", "8a", 0.125, 0.125, 0.125], ["Pt", "16d", 0.5, 0.5, 0.5]]}}, "measured": ["Measured at an unlisted temperature: a = 7.781 Å (Erdmann and Keller, Journal of Solid State Chemistry 7, 40, 1973; COD 1523578). The relaxed volume is 3.2% larger."], "notes_on_the_results": {"notes": ["Relaxed LaPt₂: space group Fd-3m, 6 atoms in the primitive cell, 20.25 Å³ per atom, 14.46 g/cm³", "Neighbours: La has 12 Pt at 3.26 Å and 4 La at 3.40 Å. Pt has 6 Pt at 2.78 Å and 6 La at 3.26 Å [icosahedron].", "Formation energy: −1.073 eV per atom, from double hcp La (space group P6_3/mmc) and fcc Pt (space group Fm-3m).", "Magnetism: no moments. No lower state came from starting with parallel spins.", "Band gap (PBE): none, so it is a metal. The density of states at the Fermi level, averaged over about 0.1 eV, is 0.32 per eV per atom."]}, "run_times": {"this_calculation": ["VASP, PBE single point, 4 runs (6 atoms): from 18 s (4×4×4 k-mesh, spin-polarised, light settings) to 1.7 min (6×6×6 k-mesh, spin-polarised, light settings) on 16 vCPUs (AMD EPYC), summing to 3.4 min.", "The learned potential PET-OMat, finite-difference Hessian to precondition DFT's relaxation (6 atoms): 8 s on 4 vCPUs (AMD EPYC).", "VASP, PBE relaxation (6 atoms, 6×6×6 k-mesh, 2 steps): 37 s on 16 vCPUs (AMD EPYC).", "VASP, PBE single point with band energies (6 atoms, 7×7×7 k-mesh, bands at 45 k-points): 52 s on 16 vCPUs (AMD EPYC).", "Together these used 78 vCPU-minutes."]}}